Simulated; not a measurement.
{"formula": "La2SnTe", "space_group": "C2/c", "property": "Bader charges", "method": {"name": "r²SCAN+rVV10, with Bader's analysis of the density", "program": "our DFT code", "known_error": "In our tests on over 100 crystals, our DFT code's and VASP's mean charges of an element differed by 0.01 e in the median, and by about 0.3 e at most, in perchlorates, where our DFT code's match a calculation with all the electrons."}, "notes": ["A Bader charge is not an oxidation state: in a salt it's usually smaller, and in an alloy it also counts how the atoms share the space.", "Our own script averages the atoms' charges, and gives any maximum of the density on a bond between two like atoms of a non-metal or metalloid to those atoms.", "Electrons between the atoms, as in an electride, count as an atom's unless the density has a maximum there.", "The values leave out spin–orbit coupling."], "values": {"mean_charges_e": {"La": 1.53, "Sn": -1.72, "Te": -1.34}, "mean_basin_volumes_Å3": {"La": 25.1, "Sn": 45.3, "Te": 43.9}}, "structure": {"cell": {"a": 9.249, "b": 18.436, "c": 8.001, "beta": 125.08}, "sites": [["La", "8f", 0.2379, 0.0626, 0.2427], ["La", "8f", 0.2465, 0.1877, 0.743], ["Sn", "4e", 0, 0.1898, 0.25], ["Sn", "4e", 0, 0.935, 0.25], ["Te", "4e", 0, 0.4395, 0.25], ["Te", "4e", 0, 0.6854, 0.25]], "relaxed_in": "r²SCAN+rVV10", "starting_structure": "a calculated one from the Alexandria database"}, "ground_state": {"method": "r²SCAN+rVV10", "program": "our DFT code", "energy_above_hull_meV_per_atom": 11, "magnetic_order": "none"}, "run_times": {"this_property": ["Our DFT code, r²SCAN+rVV10 single point with Bader charges (16 atoms, 162 k-points): 34 s on 16 vCPUs (AMD EPYC)."]}}